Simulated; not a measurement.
{"formula": "Ag2Mn3O8", "space_group": "C2/m", "property": "magnetic moments under pressure", "method": {"name": "r²SCAN+U (U = 1.7 eV on Mn), from cells of slightly less and more volume with the shape and atoms relaxed, at 0 K", "program": "dft", "known_error": "In our tests of r²SCAN on three strongly magnetic metals, the net moment's fall with pressure was within 12% of the measured one in two of them, but three times too small in YFe₂, and in 29 crystals whose d ln m/d ln V was 1 or more, another meta-GGA found no magnetic order in half, and typically differed by a factor of two in the rest."}, "notes": ["The remaining notes are on the crystal's structure and ground state.", "r²SCAN+U can choose the wrong magnetic order, or give one to a crystal that really has none."], "caution": "The crystal's structure or ground state is in some doubt; see the notes after the results.", "structure": {"cell": {"a": 10.881, "b": 5.775, "c": 4.945, "beta": 109.57}, "sites": [["Ag", "4i", 0.2809, 0, 0.8227], ["Mn", "2a", 0, 0, 0], ["Mn", "4h", 0, 0.258, 0.5], ["O", "4i", 0.0959, 0, 0.4029], ["O", "4i", 0.3973, 0, 0.5467], ["O", "8j", 0.103, 0.2218, 0.8901]], "relaxed_in": "r²SCAN+U (U = 1.7 eV on Mn)", "starting_structure": "a calculated one from the Alexandria database"}, "values": {"log_moment_slope_with_log_volume": 0.58, "hydrostatic_bulk_modulus_GPa": 133}, "ground_state": {"method": "r²SCAN+U", "program": "dft", "energy_above_hull_meV_per_atom": 36, "magnetic_order": "ferrimagnetic"}, "notes_on_the_results": {"notes": ["With 2% less and more volume (steps of 0.02 in ln V), and the shape and atoms relaxed, in the same magnetic order, the pressure changes by +2.82 and −2.50 GPa, which is a bulk modulus of 133 GPa. Each 1% of volume changes a by 0.44%, b by 0.28% and c by 0.21%, and the angles too.", "The integral of the spin density's size, which is 0.89 μB per atom, changes by −1.15% when squeezed and by +1.16% when stretched, so d ln m/d ln V is 0.58. The net moment doesn't change.", "The remaining notes are on the crystal's structure and ground state.", "The crystal comes out as a metal with its U, which suits insulators: a U favours moments, and an order of charges or orbitals that would open a gap can be missed."]}, "run_times": {"this_property": ["r²SCAN+U relaxation in a fixed cell, 7 runs (13 atoms, 640 k-points, spin-polarised): from 26 s (2 steps) to 74 s (4 steps) on 16 vCPUs, summing to 5.0 min."]}}